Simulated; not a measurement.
{"formula": "HgSe", "space_group": "F-43m", "property": "the thermal expansion, the Grüneisen parameter, and the volume and bulk modulus when warm", "method": {"name": "quasi-harmonic phonons, starting from the crystal as relaxed in r²SCAN+rVV10", "program": "The DFT code; the learned potential PET-OMAD; the learned potential PET-MAD; the learned potential PET-OMat", "settings": {"functional": "r2SCAN", "axes": false}, "run_in": "r²SCAN+rVV10", "in_general": "Phonons at a few wavevectors are calculated with the crystal pulled and pushed, after relaxing it in the chosen functional. Grüneisen's relation gives the expansion, at the volume of 0 K. Further anharmonicity and magnetic disorder are left out. For 50 simple crystals at 300 K, PBEsol and r²SCAN were typically 5–10% off measurement, and one time in ten a quarter off (Adachi, 2009; Corruccini and Gniewek, 1961; others). The DFT code gives the forces and stresses. Our own scripts take the compliance and the phonons by finite differences, and sum over the modes. Learned potentials, on structures that they relaxed, usually guide the choice of wavevectors and swelling."}, "values": {"mean_linear_thermal_expansion_at_300_K_by_r²SCAN+rVV10_in_10⁻⁶/K": null, "mean_linear_thermal_expansion_from_300_to_1000_K_by_r²SCAN+rVV10_in_10⁻⁶/K": null, "mean_Grüneisen_parameter_at_300_K_by_r²SCAN+rVV10": null, "thermal_pressure_coefficient_at_300_K_by_r²SCAN+rVV10_in_MPa/K": null, "Reuss_bulk_modulus_at_300_K_by_r²SCAN+rVV10_in_GPa": null, "heat_capacity_at_constant_pressure_at_300_K_by_r²SCAN+rVV10_in_J/(K·mol_of_atoms)": null, "volume_at_300_K_with_vibrations_by_r²SCAN+rVV10_in_Å³_per_atom": null, "mean_linear_thermal_expansion_at_300_K_in_the_full_quasi-harmonic_approximation_by_r²SCAN+rVV10_in_10⁻⁶/K": null, "share_of_the_positive_part_of_the_expansion_at_300_K_that_modes_with_a_negative_Grüneisen_parameter_cancel_by_r²SCAN+rVV10_in_%": null}, "structure": {"cell": {"a": 6.144}, "sites": [["Hg", "4a", 0, 0, 0], ["Se", "4c", 0.25, 0.25, 0.25]], "relaxed_in": "r²SCAN+rVV10", "starting_structure": "a measured one from the Crystallography Open Database"}, "notes_on_the_results": {"notes": ["Thermal expansion, quasi-harmonic to first order, in the DFT code with r²SCAN+rVV10. The expansion isn't settled, since some modes change so steeply with strain that the approximation fails by 300 K, as it does near a soft mode or in a very anharmonic crystal. The mode most at fault lies at 12 cm⁻¹, with 86% of its kinetic energy on Hg, and has a Grüneisen parameter of −18.3. Taken at face value it gives a mean linear coefficient of −6.6 × 10⁻⁶/K. The numbers that follow may be far off, and aren't counted as results. The phonons are frozen waves at 6 special wavevectors, in supercells of up to 12 atoms, with the crystal pulled and pushed by up to 0.8%. The wavevectors were chosen by the learned potentials PET-OMAD and PET-MAD, which give −4.8 and 2.3 × 10⁻⁶/K for the mean coefficient, on structures that the potentials relaxed and DFT didn't.", "At 300 K the mean linear coefficient is −6.6 × 10⁻⁶/K. The mean coefficient is −9.2 at 100 K, −7.1 at 200 K, −6.4 at 400 K, −6.4 at 500 K, −6.3 at 700 K, −6.2 at 1000 K and −6.2 at 1300 K, and averages −6.3 from 300 to 1000 K. The modes and the stiffness are kept as at 0 K, so a real crystal's coefficient usually rises further when hot.", "At 300 K the coefficient is the mean Grüneisen parameter, −0.76, times the heat capacity, 1.39 J/(K cm³), over three times the bulk modulus, 53.0 GPa by Reuss's bound, all at the volume that zero-point motion gives at 0 K. The first two multiply to the thermal pressure coefficient, by which the pressure rises at fixed volume: −1.05 MPa/K. The full quasi-harmonic approximation, which lets the crystal soften as it swells and here, as a simplification, takes each frequency as a straight line in the strain, gives −10.6 × 10⁻⁶/K, which is no surer.", "The lower half of the modes, at 40 cm⁻¹ on average and with 87% of their kinetic energy on Hg, have a Grüneisen parameter of −3.29, and add −14.7 × 10⁻⁶/K to the mean coefficient. For the upper half (161 cm⁻¹, 87% on Se) those are 1.88 and 8.0. Each parameter may be off by 0.4 or more.", "Modes with a negative Grüneisen parameter, which stiffen as the crystal swells, take 16.5 × 10⁻⁶/K from the mean coefficient, which is more than the rest adds. They lie at 17 cm⁻¹ on average, with 85% of their kinetic energy on Hg.", "Zero-point motion changes the static crystal's volume by +0.26%, and warming to 300 K by a further −0.78%, which makes 28.85 Å³ per atom. That takes the bulk modulus from the static crystal's 53.6 GPa to 54.8. The heat capacity at 300 K is 24.3 J/(K·mol of atoms) at constant volume, and 24.4 at constant pressure.", "The calculated modes' frequencies follow, in cm⁻¹ at the volume of 0 K, with each one's Grüneisen parameter under an even pressure in brackets. At q = (1/6, 1/6, 1/6), which stands for 7.4% of the zone: 2 × 14 (−2.66), 47 (1.13), 2 × 129 (2.40), 164 (1.56). At L, which stands for 3.7% of the zone: 2 × 16 (−7.59), 85 (0.88), 2 × 146 (2.16), 179 (1.64). At q = (1/2, 1/6, 1/6), which stands for 22.2% of the zone: 20 (−4.49), 24 (−1.77), 71 (1.30), 148 (2.13), 149 (2.04), 171 (1.58). At q = (1/2, 1/2, 1/6), which stands for 22.2% of the zone: 18 (−5.30), 26 (−1.81), 80 (1.17), 148 (2.14), 158 (1.87), 177 (1.67). At q = (5/6, 1/6, 1/6), which stands for 22.2% of the zone: 12 (−19), 20 (−5.20), 91 (1.36), 163 (1.97), 164 (1.70), 175 (1.75). At q = (5/6, 1/2, 1/6), which stands for 22.2% of the zone: 19 (−5.56), 27 (−2.50), 87 (1.36), 160 (1.82), 165 (1.80), 179 (1.75). Here q is in the reciprocal axes of the conventional cell.", "In DFT the crystal is stable at the wavevectors that were calculated, near the volume that zero-point motion gives it, and hasn't been tested elsewhere. The electrons are smeared by 0.25 eV, which can hide an instability that comes from states near the Fermi level. The crystal is stable throughout the zone in the learned potentials PET-OMAD, PET-MAD and PET-OMat, on structures that the potentials relaxed and DFT didn't. Left out are defects, melting and other changes of phase, and any anharmonicity beyond the modes' shift with strain."]}, "run_times": {"this_calculation": ["The learned potential PET-OMAD, relaxation, and quasi-harmonic phonons in supercells (2-atom unit cell): 24 s on 4 vCPUs (AMD EPYC).", "The learned potential PET-MAD, relaxation, and quasi-harmonic phonons in supercells (2-atom unit cell): 34 s on 4 vCPUs (AMD EPYC).", "The learned potential PET-OMat, relaxation, and quasi-harmonic phonons in supercells (2-atom unit cell): 24 s on 4 vCPUs (AMD EPYC).", "r²SCAN+rVV10 single point, 10 runs: from 8 s (2 atoms, 16×16×16 k-mesh) to 70 s (4 atoms, 256 k-points) on 4 vCPUs (Intel Xeon), summing to 5.1 min.", "r²SCAN+rVV10 single point, 34 runs (12 atoms): from 58 s to 2.5 min (both of those: 84 k-points, 525 eV cutoff) on 16 vCPUs (Intel Xeon), summing to 42 min.", "Together these used 12 vCPU-hours."]}}